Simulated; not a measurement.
{"formula": "CaCu3", "space_group": "R-3m", "property": "relaxed structure and formation energy", "method": {"name": "r²SCAN", "program": "dft", "known_error": "On alloys and other crystals with few anions or none in our tests, it missed measured formation enthalpies by 0.05 eV per atom and volumes by 1.5% on average. Its competing phases and elements may have used any of our builds. Put on one zero, their energies agreed within 0.13 meV per atom in nine of ten, but about one magnetic run in fifty ended in another state."}, "notes": ["A learned potential took the relaxation's first steps, and DFT finished it. No distortion of lower symmetry was looked for, except any that an order of spins or orbitals brings, so the crystal may be unstable against one.", "The hull is built from a list of measured and predicted phases of these elements, in the same method. Most of those were relaxed by a learned potential and then loosely by DFT, which in a few left the potential's cell as it was.", "In our tests the cohesive energies of 22 transition metals missed by 0.4 eV per atom on average, and a compound carries its elements' errors in proportion.", "The states at the Fermi level are averaged over about 0.1 eV.", "A label such as Ca1 counts that element's sites, in the structure's order.", "The formation energy is relative to fcc Ca and fcc Cu.", "Our list of phases has no other structure of this formula, so none was compared."], "values": {"formation_energy_eV_per_atom": -0.102, "energy_above_hull_meV_per_atom": 11, "cohesive_energy_eV_per_atom": 3.54, "band_gap_eV": 0.0, "states_at_fermi_level_per_eV_per_atom": 0.37, "unenhanced_sommerfeld_coefficient_mJ_per_K2_per_mol_of_atoms": 0.87, "density_g_per_cm3": 6.06, "volume_Å3_per_atom": 15.81, "magnetic_order": "none", "dimensions_of_bonding": 3, "is_polar": false, "nearest_neighbours_Å": {"Cu–Cu": 2.48, "Ca–Cu": 2.97}, "neighbours": {"Ca1": "18 Cu (6 at 2.97 and 12 at 3.26 Å) and 2 Ca at 3.51 Å", "Ca2": "12 Cu (6 at 2.98, 3 at 3.03 and 3 at 3.16 Å) and 4 Ca (3 at 3.23 and 1 at 3.51 Å)", "Cu1": "6 Cu at 2.60 Å and 6 Ca at 3.03 Å [icosahedron]", "Cu2": "9 Cu (3 at 2.48, 3 at 2.51 and 3 at 2.97 Å) and 3 Ca at 2.97 Å", "Cu3": "7 Cu at 2.48 to 2.60 Å and 5 Ca (2 at 2.98, 1 at 3.16 and 2 at 3.26 Å) [icosahedron]"}, "lowest_mixture_of_other_formulas": [{"formula": "CaCu5", "space_group": "P6/mmm", "share_of_atoms": 0.75, "formation_energy_eV_per_atom": -0.115, "structure_is_from": "the Materials Project"}, {"formula": "CaCu", "space_group": "P2_1/m", "share_of_atoms": 0.25, "formation_energy_eV_per_atom": -0.108, "structure_is_from": "the Materials Project"}], "energy_above_that_mixture_meV_per_atom": 11}, "structure": {"cell": {"a": 5.139, "c": 24.881}, "sites": [["Ca", "3a", 0, 0, 0], ["Ca", "6c", 0, 0, 0.1411], ["Cu", "3b", 0, 0, 0.5], ["Cu", "6c", 0, 0, 0.332], ["Cu", "18h", 0.1651, 0.8349, 0.4139]], "relaxed_in": "r²SCAN", "before_relaxation": {"source": "a calculated one from the Open Quantum Materials Database", "space_group": "R-3m", "cell": {"a": 5.15, "c": 24.939}, "sites": [["Ca", "3a", 0, 0, 0], ["Ca", "6c", 0, 0, 0.1409], ["Cu", "3b", 0, 0, 0.5], ["Cu", "6c", 0, 0, 0.3324], ["Cu", "18h", 0.1659, 0.8341, 0.4145]]}}, "notes_on_the_results": {"notes": ["The relaxed crystal is itself among the listed phases, one from OQMD.", "No lower state came from starting with parallel spins."]}, "run_times": {"relaxation_and_ground_state": ["The learned potential PET-MAD, first guess at the structure, which DFT may not use (12 atoms): 13 s on 4 vCPUs (AMD EPYC).", "r²SCAN single point, 5 runs (12 atoms): from 11 s (49 k-points, spin-polarised) to 22 s (500 k-points) on 4 vCPUs (Intel Xeon), summing to 80 s.", "r²SCAN relaxation (12 atoms, 242 k-points, 4 steps): 15 s on 16 vCPUs (Intel Xeon).", "r²SCAN single point with band energies (12 atoms, 256 k-points, bands at 150 k-points): 23 s on 16 vCPUs (Intel Xeon).", "Together these used 16 vCPU-minutes."]}}